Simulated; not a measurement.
{"formula": "C24H32Cl12N6O2Pd3", "space_group": "P-1", "property": "relaxed structure and formation energy", "method": {"name": "r²SCAN+rVV10", "program": "dft", "known_error": "On molecular and organic crystals with hydrogen in our tests, none with a Hubbard U, it put 14 formation energies 0.1 eV per atom below their measured enthalpies, and made volumes 5% too small, on average. Its competing phases and elements may have used any of our builds. Put on one zero, their energies agreed within 0.13 meV per atom in nine of ten, but about one magnetic run in fifty ended in another state."}, "notes": ["The hull is built from a list of measured and predicted phases of these elements, in the same method. Most of those were relaxed by a learned potential and then loosely by DFT, which in a few left the potential's cell as it was.", "In our tests the cohesive energies of 22 transition metals missed by 0.4 eV per atom on average, and a compound carries its elements' errors in proportion.", "The formation energy leaves out zero-point energy, which matters with so much hydrogen, and in our tests those of compounds rich in N–H bonds lay 0.06 to 0.19 eV per atom below their measured enthalpies.", "The cohesive energy is relative to free atoms, and not to free molecules.", "An organic compound can lie far above the hull and still keep, since its bonds change only over high barriers.", "The groups are judged by their atoms' distances, and leave out bonds to metals.", "A label such as N1 counts that element's sites, in the structure's order.", "The formation energy is relative to N₂ molecules, H₂ molecules, fcc Pd (ferromagnetic in r²SCAN+rVV10, unlike the real metal; the moments lower that metal by about 10 meV per Pd atom), graphite, O₂ molecules and Cl₂ molecules.", "Our list of phases has no other structure of this formula, so none was compared."], "caution": "Some of these results are doubtful; see the notes after them.", "structure": {"cell": {"a": 7.715, "b": 7.715, "c": 15.499, "alpha": 85.43, "beta": 80.57, "gamma": 78.72}, "sites": [["N", "2i", 0.1747, 0.8261, 0.7757], ["N", "2i", 0.2253, 0.2561, 0.5168], ["N", "2i", 0.3701, 0.6152, 0.0905], ["H", "2i", 0.1054, 0.9524, 0.7643], ["H", "2i", 0.1223, 0.787, 0.8398], ["H", "2i", 0.1178, 0.0869, 0.4532], ["H", "2i", 0.1438, 0.7431, 0.7337], ["H", "2i", 0.1758, 0.362, 0.4776], ["H", "2i", 0.1884, 0.4642, 0.0698], ["H", "2i", 0.2404, 0.8227, 0.5462], ["H", "2i", 0.2833, 0.4861, 0.8018], ["H", "2i", 0.3094, 0.7226, 0.0549], ["H", "2i", 0.3355, 0.4214, 0.5809], ["H", "2i", 0.3382, 0.198, 0.1508], ["H", "2i", 0.3843, 0.9448, 0.7961], ["H", "2i", 0.4045, 0.1775, 0.3324], ["H", "2i", 0.4446, 0.2387, 0.8883], ["H", "2i", 0.4785, 0.1704, 0.675], ["H", "2i", 0.4613, 0.4242, 0.3704], ["Pd", "1a", 0, 0, 0], ["Pd", "2i", 0.1017, 0.6793, 0.3064], ["C", "2i", 0.1933, 0.0956, 0.5053], ["C", "2i", 0.2627, 0.9529, 0.5564], ["C", "2i", 0.305, 0.4648, 0.1001], ["C", "2i", 0.3213, 0.2858, 0.577], ["C", "2i", 0.3698, 0.8235, 0.7684], ["C", "2i", 0.3682, 0.9769, 0.6179], ["C", "2i", 0.3956, 0.1465, 0.6288], ["C", "2i", 0.3892, 0.3204, 0.1455], ["C", "2i", 0.3997, 0.5054, 0.828], ["C", "2i", 0.4532, 0.8185, 0.6704], ["C", "2i", 0.4603, 0.6659, 0.8185], ["C", "2i", 0.4869, 0.3654, 0.8751], ["O", "2i", 0.4273, 0.6631, 0.6368], ["Cl", "2i", 0.0365, 0.709, 0.9633], ["Cl", "2i", 0.027, 0.4001, 0.3361], ["Cl", "2i", 0.0706, 0.2544, 0.8033], ["Cl", "2i", 0.1929, 0.9488, 0.2776], ["Cl", "2i", 0.2593, 0.6253, 0.4236], ["Cl", "2i", 0.3053, 0.9789, 0.9826]], "relaxed_in": "r²SCAN+rVV10", "before_relaxation": {"source": "a measured one from the Crystallography Open Database", "space_group": "P-1", "cell": {"a": 7.697, "b": 7.734, "c": 15.725, "alpha": 84.54, "beta": 81.31, "gamma": 78.72}, "sites": [["N", "2i", 0.1668, 0.8197, 0.7757], ["N", "2i", 0.225, 0.2478, 0.5153], ["N", "2i", 0.3702, 0.6153, 0.0873], ["H", "2i", 0.109, 0.924, 0.765], ["H", "2i", 0.126, 0.788, 0.8275], ["H", "2i", 0.1336, 0.0719, 0.4595], ["H", "2i", 0.139, 0.742, 0.747], ["H", "2i", 0.191, 0.338, 0.484], ["H", "2i", 0.2012, 0.4567, 0.077], ["H", "2i", 0.244, 0.8325, 0.5503], ["H", "2i", 0.293, 0.4857, 0.8096], ["H", "2i", 0.325, 0.701, 0.056], ["H", "2i", 0.3271, 0.3976, 0.5845], ["H", "2i", 0.3494, 0.2155, 0.155], ["H", "2i", 0.3796, 0.9289, 0.7919], ["H", "2i", 0.4229, 0.188, 0.3287], ["H", "2i", 0.4459, 0.253, 0.8905], ["H", "2i", 0.4479, 0.1639, 0.6747], ["H", "2i", 0.486, 0.416, 0.37], ["Pd", "1a", 0, 0, 0], ["Pd", "2i", 0.1087, 0.6773, 0.3092], ["C", "2i", 0.1984, 0.0887, 0.504], ["C", "2i", 0.2648, 0.9472, 0.5571], ["C", "2i", 0.3063, 0.4654, 0.0999], ["C", "2i", 0.3136, 0.2805, 0.5775], ["C", "2i", 0.362, 0.8184, 0.7689], ["C", "2i", 0.3621, 0.9732, 0.6205], ["C", "2i", 0.384, 0.143, 0.6307], ["C", "2i", 0.3933, 0.3233, 0.1461], ["C", "2i", 0.3953, 0.5003, 0.8334], ["C", "2i", 0.4459, 0.8136, 0.675], ["C", "2i", 0.4542, 0.6609, 0.8204], ["C", "2i", 0.4858, 0.3628, 0.8807], ["O", "2i", 0.4194, 0.6561, 0.6434], ["Cl", "2i", 0.0314, 0.7136, 0.9642], ["Cl", "2i", 0.0368, 0.3998, 0.3374], ["Cl", "2i", 0.0615, 0.2557, 0.8], ["Cl", "2i", 0.1939, 0.9478, 0.2819], ["Cl", "2i", 0.2655, 0.6221, 0.4252], ["Cl", "2i", 0.3032, 0.9781, 0.9788]]}}, "values": {"formation_energy_eV_per_atom": -0.336, "energy_above_hull_meV_per_atom": 173, "cohesive_energy_eV_per_atom": 4.43, "band_gap_eV": 1.77, "gap_is_direct": false, "least_direct_gap_eV": 1.8, "density_g_per_cm3": 2.2, "volume_Å3_per_atom": 11.28, "magnetic_order": "none", "covalent_groups_of_non_metals_per_formula_unit": {"C12H16N3O": 2}, "dimensions_of_bonding": 0, "is_polar": false, "nearest_neighbours_Å": {"H–O": 0.98, "N–H": 1.03, "H–C": 1.08, "C–C": 1.38, "H–Cl": 2.01, "Pd–Cl": 2.29}, "neighbours": {"N1": "3 H (2 at 1.03 and 1 at 1.05 Å) and 1 C at 1.49 Å", "N2 and N3": "1 H at 1.03 Å and 2 C at 1.34 Å (C–N–C 123°)", "H1, H4 and H5": "1 N at 1.03 Å, facing 1 Cl at 2.30 to 2.41 Å (N–H···Cl 136 to 159°)", "H2 and H9": "1 N at 1.03 to 1.05 Å, facing 1 Cl at 2.01 to 2.19 Å (N–H···Cl 153 to 177°)", "H3, H6, H7, H8, H10, H11, H12, H13, H14 and H15": "1 C at 1.08 to 1.10 Å", "H16": "1 O at 0.98 Å, facing 1 Cl at 2.09 Å (O–H···Cl 160°)", "Pd1 and Pd2": "4 Cl at 2.29 to 2.33 Å [PdCl₄ square]", "C1, C3, C4 and C12": "1 H at 1.08 Å, 1 N at 1.34 Å and 1 C at 1.38 Å (N–C–C 119 to 120°)", "C2, C7, C8 and C9": "1 H at 1.08 Å and 2 C at 1.38 to 1.40 Å (C–C–C 119 to 120°)", "C5": "1 H at 1.09 Å, 1 N at 1.49 Å and 2 C at 1.50 and 1.55 Å", "C6 and C11": "3 C at 1.39 to 1.51 Å", "C10": "1 H at 1.10 Å, 1 O at 1.41 Å and 2 C at 1.51 and 1.55 Å", "O": "1 H at 0.98 Å and 1 C at 1.41 Å", "Cl1, Cl5 and Cl6": "1 H at 2.01 to 2.19 Å (bonded to another atom) and 1 Pd at 2.30 to 2.31 Å", "Cl2": "1 H at 2.31 Å (bonded to another atom) and 1 Pd at 2.33 Å", "Cl3 and Cl4": "1 Pd at 2.29 to 2.31 Å"}, "lowest_mixture_of_other_formulas": [{"formula": "(NH4)2PdCl4", "space_group": "P422", "share_of_atoms": 0.38, "formation_energy_eV_per_atom": -0.715, "structure_is_from": "our own calculations"}, {"formula": "C", "share_of_atoms": 0.297}, {"formula": "NH4Cl", "space_group": "P-43m", "share_of_atoms": 0.152, "formation_energy_eV_per_atom": -0.706, "structure_is_from": "the Materials Project"}, {"formula": "(H3O)Cl", "space_group": "R3m", "share_of_atoms": 0.127, "formation_energy_eV_per_atom": -0.969, "structure_is_from": "the Materials Project"}, {"formula": "CH4", "space_group": "I-43m", "share_of_atoms": 0.032, "formation_energy_eV_per_atom": -0.258, "structure_is_from": "the Materials Project"}, {"formula": "Pd", "share_of_atoms": 0.013}], "energy_above_that_mixture_meV_per_atom": 173}, "measured": ["Measured at 100 K: a = 7.697 Å, b = 7.734 Å, c = 15.725 Å, α = 84.54°, β = 81.31° and γ = 78.72° (Campos-Gaxiola et al., Acta Crystallographica E, 2013; COD 2237233). The relaxed volume is 1.6% smaller. In the measured cell, the relaxed fractional coordinates put every atom but H within 0.13 Å of its measured place, and every H within 0.26 Å. A measured place of H is often rough, above all where it was found with X-rays, which hardly see H and put it too near the atom that it is bonded to."], "notes_on_the_results": {"notes": ["DFT reaches this structure both by itself and after a learned potential has taken the relaxation's first steps. No distortion of lower symmetry was looked for, except any that an order of spins or orbitals brings, so the crystal may be unstable against one.", "The strongest bonds, judged by their lengths, form separate C₁₂H₁₆ON₃ and PdCl₄ groups, and the shortest contact between those is H–Cl at 2.01 Å. Between atoms other than H it is O–Cl at 3.03 Å.", "No moments survive from a start with parallel spins.", "The band gap is indirect, from the zone-boundary point k = (0.5, 0.5, 0.5) to the zone-boundary point k = (0.5, 0, 0). The least direct gap lies at the zone-boundary point k = (0.5, 0, 0). Here k is in the reciprocal axes of the conventional cell.", "In our tests on crystals of molecules, so narrow a gap in r²SCAN+rVV10 was typically 25 to 40% narrower than HSE06's."]}, "run_times": {"relaxation_and_ground_state": ["The learned potential PET-MAD, first guess at the structure, which DFT may not use (79 atoms): 38 s on 4 vCPUs (Intel Xeon).", "r²SCAN+rVV10 single point, 2 runs (79 atoms, 12 k-points, spin-polarised): 10 to 20 s each on 16 vCPUs.", "r²SCAN+rVV10 relaxation, 4 runs (79 atoms): from 17 s (8 k-points, 6 steps) to 78 s (12 k-points, 13 steps) on 16 vCPUs, summing to 2.7 min.", "r²SCAN+rVV10 single point with band energies, 2 runs (79 atoms, 12 k-points): 29 s (bands at 30 k-points) and 30 s (bands at 60 k-points) on 16 vCPUs (Intel Xeon).", "Together these used 70 vCPU-minutes."]}}